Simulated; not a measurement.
{"formula": "ZnTe", "space_group": "P6_3mc", "property": "point defect", "of": {"defect": "Ho on Zn's site", "site": ["Zn", "2b", "1/3", "2/3", 0.3752]}, "method": {"name": "r²SCAN+rVV10 supercell at one k-point, searched from several starting structures in PBEsol, corrected for its size, and set against HSE06's band edges, with the 4f electrons of Ho held in the core, as many as Ho³⁺ has", "program": "VASP 6.6.1, with our DFT code for the band edges and the permittivity, and pydefect 0.10.1 for the correction", "known_error": "This sort of defect wasn't checked systematically, but donors' levels deeper than 0.1 eV were 0.4 eV from measured ones on average, and anion vacancies' 0.6 eV; any level at which the 4f shell of Ho gains or loses an electron is missing, and so is any charge that needs one; formation energies were 0.5 eV off for Schottky and Frenkel pairs, nearly all in halides, and a like calculation of neutral oxygen vacancies was 0.8 eV off."}, "notes": ["Charges from +1 to −1 were calculated, in a supercell of 112 atoms whose images lie 11.4 Å apart. There, at one mean-value k-point, away from Γ, VASP relaxed 14 defect structures with PBEsol, and then, with r²SCAN+rVV10, the best at each charge that the defect held. A relaxation stops, often at its first step in the second functional, once it is predicted to gain under 4 meV more in the first or 8 meV in the second, and that gain is counted. One that runs out of steps may have up to 50 meV left. The size correction (after Kumagai and Oba) uses a static permittivity of 10.2 to 10.3 by axis. Of three sites it is on the one that is lowest at a charge of +1, by 0.02 and 0.06 eV in PBEsol. Its other charges were started only there, and on another site its levels may differ. Of the four sites that Zn has, only three were calculated.", "The 4f electrons of Ho are held in the core, so any band edge, level or trapping that they would bring is left out.", "This Ho has its usual valence at a charge of +1, so at −1 the last electrons may be trapped on the host's atoms beside it. Only the nearest neighbours are listed, so longer bonds may be left out.", "The remaining notes are on the crystal's structure and ground state.", "A crystal with this formula and space group has been made, but this one began from another, predicted structure, and needn't have the same arrangement of atoms.", "The gap in r²SCAN+rVV10 is typically 20 to 30% too narrow, by our tests.", "With spin–orbit coupling a gap in r²SCAN+rVV10 is usually too narrow, so it needn't be nearer the real one than the gap without."], "caution": "Some of these results are doubtful; see the notes after them.", "values": {"host_band_gap_eV": 2.33, "stable_charges": [1, -1], "transition_levels": [{"charges": "+1/-1", "above_valence_band_eV": 1.94, "below_conduction_band_eV": 0.38}], "formation_energy_with_fermi_level_at_valence_band_top_eV": {"+1": 0.52, "-1": 4.4}, "formation_energy_with_fermi_level_in_mid_gap_eV": 1.68, "growth_for_these_energies": {"favours_the_defect": "most", "chemical_potentials_from_elements_at_0_K_eV": {"Ho": -2.58, "Zn": -0.01}, "in_equilibrium_with": ["solid Ho₂Te₃ from the Materials Project", "solid HoZn₁₁ (structure by analogy)"]}}, "structure": {"cell": {"a": 4.297, "c": 28.127}, "sites": [["Zn", "2a", 0, 0, 0], ["Zn", "2b", "1/3", "2/3", 0.1248], ["Zn", "2b", "1/3", "2/3", 0.3752], ["Zn", "2b", "1/3", "2/3", 0.7499], ["Te", "2a", 0, 0, 0.0936], ["Te", "2b", "1/3", "2/3", 0.2184], ["Te", "2b", "1/3", "2/3", 0.4687], ["Te", "2b", "1/3", "2/3", 0.8438]], "relaxed_in": "r²SCAN+rVV10", "starting_structure": "a guess, made by putting other elements into another crystal's structure, and relaxing or resizing it with learned potentials"}, "ground_state": {"method": "r²SCAN+rVV10", "program": "our DFT code", "energy_above_hull_meV_per_atom": 0, "magnetic_order": "none"}, "notes_on_the_results": {"notes": ["Aligned by the mean electrostatic potential, HSE06's valence-band top lies 0.26 eV below r²SCAN+rVV10's, and its conduction-band bottom 0.22 eV above r²SCAN+rVV10's, whose gap is 1.85 eV with the supercell's settings. These values leave out spin–orbit coupling, which narrows the ground state's gap by 0.27 eV. Unless it is said below, a deep level stays put while those edges move, so its depth changes by that edge's shift.", "The level (+1/−1) takes more than one electron at once (negative U), and there the charge 0 lies 0.22 eV higher with its electron self-trapped (and its self-interaction taken out).", "At a charge of +1, it has 4 Te at 2.90 Å, where Zn had 4 Te at 2.63 Å. At a charge of −1, it has 2 Zn at 2.86 to 3.29 Å and 4 Te at 2.90 to 2.98 Å, where Zn had 4 Te at 2.63 Å, and lies 0.4 Å off the site, and one Zn atom has moved 1.5 Å towards the defect's site.", "The following capture's numbers are only for information, and aren't settled, since one of its two states is never stable. At a charge of 0 the defect can capture a hole from the valence-band top, which frees 2.16 eV. The atoms then move, by 2.7 amu^½ Å in mass-weighted distance, and give 0.11 eV to phonons, so the emission peaks at 2.05 eV. Of that relaxation, 0.03 eV is the correction for the cell's size, mostly for the ions' polarisation beyond it. The motion and its forces are only those within the cell. By the forces that set off that motion, the phonons' mean energy is 21 meV, and so the Huang–Rhys factor is 5.3. That makes the band 0.11 eV wide at half its height in the cold, and 0.18 eV at 300 K. The two states' parabolas cross 9.5 eV up, which is the classical barrier to capture without light. Any error in HSE06's gap passes into these energies. This capture is at the level (+1/0), 2.16 eV above the valence-band top and 0.16 eV below the conduction-band bottom. That isn't among the levels above, since the state at a charge of 0 misses being stable by 0.22 eV where it comes nearest. In that state the electron traps itself. 59% of its orbital is on one Ho. The Ho's 4 bonds to Te, of 2.90 Å, change by between −0.01 and +0.02 Å.", "With the Fermi level at the valence-band top, the formation energy is 2.68 eV at a charge of 0. By these runs that charge is never stable.", "Another form of this crystal is 1 meV per atom lower, so this one may be unstable to a distortion that this supercell can't hold."]}, "run_times": {"this_property": ["Our DFT code, r²SCAN single point, 2 runs (16 atoms): 14 s (27 k-points) and 42 s (162 k-points) on 4 vCPUs (AMD EPYC).", "Our DFT code, r²SCAN single point with band energies (16 atoms, 27 k-points, bands at 32 k-points): 18 s on 16 vCPUs (AMD EPYC).", "Our DFT code, r²SCAN single point with band energies (16 atoms, 27 k-points, bands at 3 k-points): 12 s on 4 vCPUs (AMD EPYC).", "Our DFT code, HSE06 single point with band energies (16 atoms, 27 k-points, bands at 1 k-point): 2.3 min on 16 vCPUs (Intel Xeon).", "Our DFT code, r²SCAN single point with band energies (16 atoms, 49 k-points, bands at 4 k-points): 15 s on 4 vCPUs (Intel Xeon).", "Our DFT code, r²SCAN DFPT Γ-point phonons, permittivity and Born charges with their ground state (16 atoms, 49 k-points, 200-point k-mesh for the density and further k-points of its own for the field's response): 2.6 min on 16 vCPUs (Intel Xeon).", "pydefect, finite-size charge corrections, 19 runs: 2 to 7 s each on 4 vCPUs (AMD EPYC), summing to 64 s.", "Its runs, timed or not, include those on the perfect crystal, and any on an element, but not those behind its hull of competing phases."]}}